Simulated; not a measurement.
{"formula": "LaMgAuSn", "space_group": "F-43m", "property": "plasma frequency and Fermi velocity", "method": {"name": "r²SCAN", "program": "The DFT code and BoltzTraP2 26.3.1", "known_error": "In our tests on 28 metals, its plasma frequencies missed the measured ones by 13% in the median and were mostly too high, most of all in the magnets Fe and FeSn, at 1.7 and 2.6 times the measured."}, "notes": ["BoltzTraP2 interpolated the bands from 1140 irreducible k-points. The sums over the Fermi surface are at 300 K, without spin–orbit coupling. The plasma frequency is Drude's, unscreened. All electrons are taken to have one mean free path λ, which isn't calculated. Correlations that make electrons heavier are left out."], "structure": {"cell": {"a": 7.372}, "sites": [["La", "4a", 0, 0, 0], ["Mg", "4b", 0.5, 0.5, 0.5], ["Au", "4c", 0.25, 0.25, 0.25], ["Sn", "4d", 0.75, 0.75, 0.75]], "relaxed_in": "r²SCAN", "starting_structure": "a calculated one from the Alexandria database"}, "values": {"plasma_frequency_eV": 2.36, "rms_fermi_velocity_1e5_m_per_s": 5.89, "resistivity_times_mean_free_path_1e-16_ohm_m2": 57.2}, "ground_state": {"method": "r²SCAN", "program": "dft", "energy_above_hull_meV_per_atom": 140, "magnetic_order": "none"}, "notes_on_the_results": {"notes": ["On their own k-mesh, these sums have 0.15 states per eV and atom at the Fermi level."]}, "run_times": {"this_property": ["r²SCAN single point with band energies, 8 runs (4 atoms, 432 k-points): from 7 s (bands at 35 k-points) to 24 s (bands at 320 k-points) on 4 vCPUs (AMD EPYC), summing to 2.3 min.", "r²SCAN single point with band energies (4 atoms, 432 k-points, bands at 1,140 k-points): 11 s on 16 vCPUs (AMD EPYC).", "BoltzTraP2, band interpolation and Boltzmann transport, 5 runs (4 atoms, 2 bands): from 7 s (195 irreducible k-points) to 22 s (1,140 irreducible k-points) on 4 vCPUs (Intel Xeon), summing to 59 s.", "Together these used 16 vCPU-minutes."]}}